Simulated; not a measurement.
{"formula": "BiF5", "space_group": "I4/m", "property": "Seebeck coefficient against doping and temperature", "of": {"carriers": "electrons"}, "method": {"name": "Boltzmann equation at a constant relaxation time, on r²SCAN's bands with spin–orbit coupling and without rVV10", "program": "The DFT code and BoltzTraP2 26.3.1"}, "notes": ["BoltzTraP2 interpolated the bands from 98 k-points that symmetry leaves distinct, and misses further points near the edges by about 1 meV.", "Each mass is that of one parabolic band with as many electrons and the same conductivity or Seebeck coefficient.", "The values without an axis are for grains of all orientations side by side.", "While one sign of carrier conducts, the coefficient depends on how the relaxation time changes with energy, and not on its length. The second set of values has scattering in proportion to the density of states, which in doped crystals missed measurements by more, nearly always falling short, and sometimes had the wrong sign.", "The highest power factor is sought among the dopings of 10¹⁷ to 10²¹ per cm³ that give the coefficient the carriers' own sign, and leave the Fermi level within 0.5 eV of the gap.", "Doping only moves the Fermi level in the static crystal's bands, which is crude at 10²¹ per cm³. Phonon drag and polarons are left out, and whether the crystal can be so doped or so heated isn't calculated.", "The remaining notes are on the crystal's structure and ground state.", "The gap of a halide in r²SCAN+rVV10 is typically 25 to 35% too narrow, by our tests."], "caution": "Some of these results are doubtful; see the notes after them.", "structure": {"cell": {"a": 6.29, "c": 4.26}, "sites": [["Bi", "2a", 0, 0, 0], ["F", "2b", 0, 0, 0.5], ["F", "8h", 0.1019, 0.2955, 0]], "relaxed_in": "r²SCAN+rVV10", "starting_structure": "a measured one from the Crystallography Open Database"}, "values": {"net_doping_per_cm3": [1e+18, 1e+19, 1e+20, 1e+21], "seebeck_coefficient_microvolt_per_K": {"300 K": [-486, -291, -119, -32], "600 K": [-579, -382, -195, -65], "900 K": [-637, -439, -248, -97]}, "seebeck_coefficient_with_scattering_by_density_of_states_microvolt_per_K": {"300 K": [-432, -240, -80, -7], "600 K": [-522, -326, -142, -18], "900 K": [-574, -377, -186, -34]}, "seebeck_coefficient_by_axis_microvolt_per_K": {"a": {"300 K": [-484, -288, -116, -27], "600 K": [-574, -377, -189, -52], "900 K": [-626, -428, -235, -74]}, "c": {"300 K": [-489, -294, -123, -39], "600 K": [-587, -390, -203, -79], "900 K": [-652, -454, -263, -120]}}, "conductivity_over_relaxation_time_1e18_per_ohm_m_s": {"300 K": [0.029, 0.29, 2.7, 21], "600 K": [0.027, 0.27, 2.6, 20], "900 K": [0.024, 0.24, 2.4, 19]}, "conductivity_over_relaxation_time_by_axis_1e18_per_ohm_m_s": {"a": {"300 K": [0.026, 0.26, 2.5, 17], "600 K": [0.024, 0.24, 2.3, 16], "900 K": [0.021, 0.21, 2.0, 14]}, "c": {"300 K": [0.034, 0.34, 3.3, 30], "600 K": [0.033, 0.33, 3.2, 29], "900 K": [0.031, 0.31, 3.1, 29]}}, "fermi_level_above_the_conduction_band_bottom_eV": {"300 K": [-0.08, -0.02, 0.07, 0.32], "600 K": [-0.22, -0.1, 0.04, 0.31], "900 K": [-0.38, -0.2, -0.01, 0.29]}, "conductivity_mass_in_electron_masses": {"300 K": [0.98, 0.98, 1.0, 1.3], "600 K": [1.1, 1.1, 1.1, 1.4], "900 K": [1.2, 1.2, 1.2, 1.5]}, "seebeck_mass_in_electron_masses": {"300 K": [0.94, 0.94, 0.96, 1.1], "600 K": [0.97, 0.97, 0.99, 1.1], "900 K": [1.0, 1.0, 1.0, 1.2]}, "highest_power_factor_over_relaxation_time_1e10_W_per_m_K2_s": {"300 K": 3.9, "600 K": 11, "900 K": 19}, "doping_at_that_power_factor_per_cm3": {"300 K": 8e+19, "600 K": 2e+20, "900 K": 5e+20}, "seebeck_coefficient_at_that_power_factor_microvolt_per_K": {"300 K": -131, "600 K": -136, "900 K": -138}, "gap_of_these_bands_eV": 2.79}, "ground_state": {"method": "r²SCAN+rVV10", "program": "dft", "energy_above_hull_meV_per_atom": 0, "magnetic_order": "none"}, "notes_on_the_results": {"notes": ["The bands have a gap of 2.79 eV, against a gap of 2.75 eV without spin–orbit coupling.", "Within 0.3 eV of their bottom, the conduction bands have minima at Γ (one valley).", "The remaining notes are on the crystal's structure and ground state.", "Its volume ends 8% smaller than in the measured structure from which it began. The calculation leaves out thermal and zero-point expansion.", "Learned potentials relaxed some other structures of this formula and put them higher, and DFT didn't calculate them, so one may still be lower."], "on_the_method": {"known_error": "In our only tests with gaps over 1 eV in r²SCAN, on three oxides and TiCoSb, whose gaps reach 2.2 eV, it fell short of all 14 measured coefficients, typically by a third."}}, "run_times": {"this_property": ["r²SCAN single point, 2 runs (6 atoms): 6 s (108 k-points) and 7 s (500 k-points) on 4 vCPUs (AMD EPYC).", "r²SCAN single point with band energies, 2 runs (6 atoms, 108 k-points): 6 s (bands at 16 k-points) and 7 s (bands at 108 k-points) on 4 vCPUs (AMD EPYC).", "r²SCAN+SOC single point with band energies, 2 runs (6 atoms, 108 k-points): 8 s (bands at 63 k-points) and 11 s (bands at 75 k-points) on 16 vCPUs (AMD EPYC).", "BoltzTraP2, band interpolation and Boltzmann transport (6 atoms, 9 bands, 98 irreducible k-points): 7 s on 4 vCPUs (Intel Xeon).", "BoltzTraP2, band interpolation and search for valleys (6 atoms, 9 bands, 98 irreducible k-points): 3 s on 4 vCPUs (Intel Xeon).", "Together these used 7.5 vCPU-minutes."]}}